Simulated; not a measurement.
{"formula": "LaCuGe", "space_group": "P6_3/mmc", "property": "plasma frequency and Fermi velocity", "method": {"name": "r²SCAN", "program": "The DFT code and BoltzTraP2 26.3.1", "known_error": "In our tests on 28 metals, its plasma frequencies missed the measured ones by 13% in the median and were mostly too high, most of all in the magnets Fe and FeSn, at 1.7 and 2.6 times the measured."}, "notes": ["BoltzTraP2 interpolated the bands from 288 irreducible k-points. The sums over the Fermi surface are at 300 K, without spin–orbit coupling. The plasma frequency is Drude's, unscreened. All electrons are taken to have one mean free path λ, which isn't calculated. Correlations that make electrons heavier are left out."], "caution": "The crystal's structure or ground state is in some doubt; see the notes after the results.", "values": {"plasma_frequency_eV": 1.86, "rms_fermi_velocity_1e5_m_per_s": 3.85, "resistivity_times_mean_free_path_1e-16_ohm_m2": 62.3, "lowest_plasma_frequency_eV": 1.03, "highest_plasma_frequency_eV": 2.16, "resistivity_times_mean_free_path_along_best_axis_1e-16_ohm_m2": 48.1, "resistivity_times_mean_free_path_along_worst_axis_1e-16_ohm_m2": 151}, "structure": {"cell": {"a": 4.309, "c": 8.222}, "sites": [["La", "2a", 0, 0, 0], ["Cu", "2c", "1/3", "2/3", 0.25], ["Ge", "2d", "1/3", "2/3", 0.75]], "relaxed_in": "r²SCAN", "starting_structure": "a calculated one from the Alexandria database"}, "ground_state": {"method": "r²SCAN", "program": "dft", "energy_above_hull_meV_per_atom": 0, "magnetic_order": "none"}, "notes_on_the_results": {"notes": ["The plasma frequency is 2.16 eV in the ab plane and 1.03 along c, with a root mean square of 1.86. On their own k-mesh, these sums have 0.20 states per eV and atom at the Fermi level.", "The resistivity times λ is 48.1 × 10⁻¹⁶ Ω m² in the ab plane and 151 along c, with a harmonic mean of 62.3.", "The remaining notes are on the crystal's structure and ground state.", "Learned potentials relaxed some other structures of this formula and put them higher, and DFT didn't calculate them, so one may still be lower."]}, "run_times": {"this_property": ["r²SCAN single point with band energies, 2 runs (6 atoms, 405 k-points): 11 s (bands at 64 k-points) and 14 s (bands at 135 k-points) on 4 vCPUs (AMD EPYC).", "r²SCAN single point with band energies, 3 runs (6 atoms, 405 k-points): from 8 s (bands at 288 k-points) to 14 s (bands at 320 k-points) on 16 vCPUs (AMD EPYC), summing to 33 s.", "BoltzTraP2, band interpolation and Boltzmann transport, 3 runs (6 atoms, 6 bands): from 3 s (64 irreducible k-points) to 4 s (288 irreducible k-points) on 4 vCPUs (Intel Xeon), summing to 11 s.", "Together these used 11 vCPU-minutes."]}}